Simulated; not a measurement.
{"formula": "Mn22AlC6", "space_group": "Fm-3m", "property": "relaxed structure and formation energy", "method": {"name": "r²SCAN", "program": "dft", "known_error": "On magnetic metals in our tests, it missed measured formation enthalpies by 0.08 eV per atom and volumes by 2% on average. Its competing phases and elements may have used any of our builds. Put on one zero, their energies agreed within 0.13 meV per atom in nine of ten, but about one magnetic run in fifty ended in another state."}, "notes": ["A learned potential took the relaxation's first steps, and DFT finished it. No distortion of lower symmetry was looked for, except any that an order of spins or orbitals brings, so the crystal may be unstable against one.", "The hull is built from a list of measured and predicted phases of these elements, in the same method. Most of those were relaxed by a learned potential and then loosely by DFT, which in a few left the potential's cell as it was.", "In our tests the cohesive energies of 22 transition metals missed by 0.4 eV per atom on average, and a compound carries its elements' errors in proportion.", "The states at the Fermi level are averaged over about 0.1 eV.", "A label such as Mn1 counts that element's sites, in the structure's order.", "Our list of phases has no other structure of this formula, so none was compared.", "r²SCAN can give a metal moments that are too large, or that the real one lacks, and can choose the wrong order.", "r²SCAN's large moments on Mn made several metals' volumes over 5% too large in our tests."], "caution": "Some of these results are doubtful; see the notes after them.", "values": {"formation_energy_eV_per_atom": -0.007, "energy_above_hull_meV_per_atom": 88, "cohesive_energy_eV_per_atom": 4.16, "band_gap_eV": 0.0, "states_at_fermi_level_per_eV_per_atom": 0.61, "unenhanced_sommerfeld_coefficient_mJ_per_K2_per_mol_of_atoms": 1.45, "density_g_per_cm3": 7.07, "volume_Å3_per_atom": 10.59, "magnetic_order": "antiferromagnetic", "kind_of_order_is_decided_in_this_method": true, "net_moment_μB_per_formula_unit": 0.0, "dimensions_of_bonding": 3, "is_polar": false, "nearest_neighbours_Å": {"Mn–C": 2.06, "Mn–Mn": 2.43, "Mn–Al": 2.57}, "neighbours": {"Mn1": "16 Mn (4 at 2.47 and 12 at 2.94 Å)", "Mn2": "3 C at 2.06 Å and 10 Mn (1 at 2.47, 3 at 2.51 and 6 at 2.66 Å)", "Mn3": "2 C at 2.20 Å (158° apart), 11 Mn at 2.43 to 2.94 Å and 1 Al at 2.57 Å", "Al": "12 Mn at 2.57 Å [cuboctahedron]", "C": "8 Mn (4 at 2.06 and 4 at 2.20 Å) [CMn₈ square antiprism]"}, "lowest_mixture_of_other_formulas": [{"formula": "Mn4C", "space_group": "Pm-3m", "share_of_atoms": 0.776, "formation_energy_eV_per_atom": -0.076, "structure_is_from": "our own calculations"}, {"formula": "Mn3AlC", "space_group": "Pm-3m", "share_of_atoms": 0.172, "formation_energy_eV_per_atom": -0.185, "structure_is_from": "the Materials Project"}, {"formula": "Mn2C", "space_group": "Pnnm", "share_of_atoms": 0.052, "formation_energy_eV_per_atom": -0.077, "structure_is_by_analogy": true}], "energy_above_that_mixture_meV_per_atom": 88}, "structure": {"cell": {"a": 10.709}, "sites": [["Mn", "8c", 0.25, 0.25, 0.25], ["Mn", "32f", 0.3829, 0.3829, 0.3829], ["Mn", "48h", 0, 0.1698, 0.1698], ["Al", "4a", 0, 0, 0], ["C", "24e", 0.2854, 0, 0]], "relaxed_in": "r²SCAN", "before_relaxation": {"source": "a calculated one from the Alexandria database", "space_group": "Fm-3m", "cell": {"a": 10.413}, "sites": [["Mn", "8c", 0.25, 0.25, 0.25], ["Mn", "32f", 0.3824, 0.3824, 0.3824], ["Mn", "48h", 0, 0.1711, 0.1711], ["Al", "4a", 0, 0, 0], ["C", "24e", 0.2775, 0, 0]]}}, "notes_on_the_results": {"notes": ["Through its 3 C, Mn2 shares edges with 3 Mn, and corners with 15 Mn (Mn–C–Mn 77 to 142°). Through its 2 C, Mn3 shares corners with 14 Mn (Mn–C–Mn 72 to 142°). That count leaves out Al.", "The formation energy is relative to antiferromagnetic δ-Mn (lower in r²SCAN than its usual form), fcc Al and graphite.", "In its magnetic order, a distortion strains the crystal by up to 1.8% and shifts atoms by up to 0.07 Å, which is averaged out in the structure that is given."]}, "run_times": {"relaxation_and_ground_state": ["The learned potential PET-OMat, first guess at the structure, which DFT may not use (29 atoms): 7 s on 4 vCPUs (AMD EPYC).", "r²SCAN single point, with its SCF unconverged (29 atoms, 4×4×4 k-mesh, spin-polarised): 6.0 min on 4 vCPUs (Intel Xeon).", "r²SCAN single point, with its SCF unconverged, 5 runs (29 atoms, 5×5×5 k-mesh, spin-polarised, light settings): 11 to 44 min each on 16 vCPUs (Intel Xeon), summing to 1.7 h.", "r²SCAN single point, 3 runs (29 atoms, spin-polarised): from 3.9 min (5×5×5 k-mesh, light settings) to 5.8 min (4×4×4 k-mesh) on 16 vCPUs, summing to 15 min.", "r²SCAN single point, 5 runs (29 atoms, 5×5×5 k-mesh, spin-polarised, light settings): 12 to 20 min each on 32 vCPUs (Intel Xeon), summing to 79 min.", "r²SCAN relaxation, 7 runs (29 atoms, 5×5×5 k-mesh, spin-polarised): from 53 s (12 steps) to 6.6 min (8 steps) on 16 vCPUs, summing to 23 min.", "r²SCAN single point, 8 runs (29 atoms, spin-polarised, light settings): from 28 s to 2.2 min (both of those: 5×5×5 k-mesh) on 4 vCPUs (Intel Xeon), summing to 8.2 min.", "r²SCAN single point, 87 runs (spin-polarised): from 9 s to 12 min (both of those: 29 atoms, 5×5×5 k-mesh, light settings) on 16 vCPUs, summing to 2.7 h.", "r²SCAN single point with band energies (29 atoms, 324 k-points, bands at 145 k-points, spin-polarised): 4.7 min on 16 vCPUs (Intel Xeon).", "Together these used 125 vCPU-hours."]}}